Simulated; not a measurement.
{"formula": "Ag2PbCuBr6", "space_group": "P1", "property": "magnetic ground state among collinear orders", "method": {"name": "r²SCAN+U+rVV10 (U = 3 eV on Cu)", "program": "dft", "known_error": "It can choose the wrong order, or give one to a crystal that really has none, and on three antiferromagnets of divalent Cu in our tests, r²SCAN with a U made the strongest coupling 1.3 to 1.9 times the measured one. Its competing phases and elements may have used any of our builds. Put on one zero, their energies agreed within 0.13 meV per atom in nine of ten, but about one magnetic run in fifty ended in another state."}, "notes": ["The moments are spins alone, and a site's is that within a sphere whose radius is about 0.4 of its atom's shortest bond.", "A label such as Ag1 counts that element's sites, in the structure's order.", "The values with spin–orbit coupling rest on a further run, with no atom moved and the spins started along c. All the others leave it out."], "caution": "Some of these results are doubtful; see the notes after them.", "values": {"magnetic_order": "ferromagnetic", "kind_of_order_is_decided_in_this_method": false, "net_moment_μB_per_formula_unit": 0.94, "magnetisation_T": 0.04, "site_moments_μB": {"Ag1": 0.06, "Ag2": 0.06, "Cu": 0.34, "Br1": 0.07, "Br2": 0.08, "Br3": 0.08, "Br4": 0.04, "Br5": 0.04, "Br6": 0.07}, "spin_polarisation_at_fermi_level_percent": -55, "with_spin_orbit": {"sizes_of_spin_moments_μB": {"Cu": 0.33}, "net_spin_moment_μB_per_formula_unit": 0.91}, "without_it_on_the_same_k_points": {"sizes_of_spin_moments_μB": {"Cu": 0.34}, "net_spin_moment_μB_per_formula_unit": 0.92}, "list_of_orders": [{"order": "parallel spins", "energy_meV_per_magnetic_atom": 0}, {"order": "spins opposed in all of the Cu–Cu pairs at 6.86 Å, none at 6.91 Å and all at 7.43 Å", "energy_meV_per_magnetic_atom": 2.8}, {"order": "spins opposed in none of the Cu–Cu pairs at 6.86 Å, all at 6.91 Å and none at 7.43 Å", "energy_meV_per_magnetic_atom": 3.1}, {"order": "spins opposed in none of the Cu–Cu pairs at 6.86 Å, none at 6.91 Å and all at 7.43 Å", "energy_meV_per_magnetic_atom": 4.6}]}, "structure": {"cell": {"a": 6.859, "b": 6.914, "c": 7.426, "alpha": 63.64, "beta": 89.77, "gamma": 63.72}, "sites": [["Ag", "1a", 0, 0, 0], ["Ag", "1a", 0.4991, -0.0016, 0.5328], ["Pb", "1a", 0.69, 0.6128, 0.082], ["Cu", "1a", 0.1789, 0.6225, 0.5662], ["Br", "1a", 0.1142, 0.4806, 0.3251], ["Br", "1a", 0.2558, 0.7849, 0.7857], ["Br", "1a", 0.3856, 0.8063, 0.3259], ["Br", "1a", 0.5838, 0.1444, 0.7907], ["Br", "1a", 0.7814, 0.0959, 0.2973], ["Br", "1a", 0.9484, 0.475, 0.7864]], "relaxed_in": "r²SCAN+U+rVV10 (U = 3 eV on Cu)", "starting_structure": "a calculated one from the Alexandria database"}, "ground_state": {"method": "r²SCAN+U+rVV10", "program": "dft", "energy_above_hull_meV_per_atom": 60}, "notes_on_the_results": {"notes": ["By their coarse meshes of k-points, the list's energies can be several meV off.", "The polarisation is averaged over about 0.1 eV, and is negative since it favours the minority spin.", "The magnetic order is undecided, since the lowest states are too close to rank with confidence. One of them has opposed spins and no net moment, and the values are for another.", "This is the lowest state found from 18 collinear starts. The list's distances and energies, per Cu, are from rougher runs with fewer k-points, on the structure relaxed from parallel spins. With the full k-points, and relaxed only where that promised a gain, the best other state lies 3.8 meV per Cu higher. The list leaves out further states, from +4.9 up.", "The electrons with a U may settle in several states, and this is the lowest that a search found in this cell.", "It isn't a half-metal: the majority spin has a gap of 2.88 eV, but the Fermi level lies 0.08 eV below it.", "The crystal comes out as a metal with its U, which suits insulators: a U favours moments, and an order of charges or orbitals that would open a gap can be missed."]}}